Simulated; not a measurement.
{"step": "NH3* + F* → NH2* + HF*", "face": "Rh(111)", "about": "Part of a network of reactions for the thermal atomic layer deposition of Rh on itself. The slab was cut from the crystal at rev-vdW-DF2's lattice (a = 3.811 Å), and is 6.6 Å thick, with its lowest 50% of atoms held. In rev-vdW-DF2's tests of this slab with Cl, CO and an adatom, a finer k-mesh than the energies' moved an energy of adsorption by up to 0.01 eV (0.6%), a wider cell (where the site was the same) by 0.04 eV (2.1%), and more held layers by 0.06 eV (3.0%), where the percentages are of those energies' mean size. The clean slab has no moment in rev-vdW-DF2, but r²SCAN+rVV10 has a magnetic state that is 3 meV an atom lower, which isn't used.", "method": "Plane-wave PAW DFT in our DFT code. rev-vdW-DF2 made the structures and vibrations, from starts that learned potentials proposed, and r²SCAN+rVV10, optB88-vdW and RPBE are single points on those structures. optB88-vdW is close kin to rev-vdW-DF2, so their agreement shows little, and RPBE has no dispersion, so it binds large fragments too weakly. A star marks what is adsorbed. Each fragment is alone in its cell on a clean face, where a film that grows is crowded and rough. Energies are electronic, with no zero-point energy unless they say so. The slab is Rh64, with its lowest 32 atoms held, in a cell of 1.01 nm² by 22.5 Å, with a dipole correction. Its k-mesh is 2×2 shifted for structures and 3×3 shifted for energies, which are extrapolated from a Gaussian smearing of 0.2 eV. Each energy had a search for lower electronic states. rev-vdW-DF2's also tested for a magnet, and the other methods have spin only where it found one. Wavenumbers are with the slab held still, so by the reduced mass the stretch of a bond to one of its atoms is too low, by up to about half where that atom is much the lighter. Reactants and products are each at their lowest found, and apart, from runs that aren't among those timed here. Atoms count as bonded within 1.22 times the sum of their covalent radii plus 0.1 Å, and hollows of different stacking aren't told apart.", "search": "The learned potential PET-MAD began 18 scans and 40 guesses with the bonds half made, and refined the lowest, which it also tried at 24 other places. Another learned potential climbed from 32 copies of the lowest tops. DFT tried 3 of the lowest paths, and a lower one may exist. Moves between sites and conformers are taken to be faster than the step. One calculator jumped between all these structures, which is the likely cause of any warning on its trajectory's energy.", "known_errors": ["Against 15 barriers of small molecules on Ru, Rh, Ir and NiAl, derived from measurements (three are those of functionals that match molecular beams, one of them RPBE), the mean absolute error was 0.41 eV (46% of the mean size) in rev-vdW-DF2, 0.50 (55%) in r²SCAN+rVV10, 0.35 (39%) in optB88-vdW and 0.16 (18%) in RPBE. On average rev-vdW-DF2 put the 7 from the gas 0.56 eV (77%) too low, the 5 splittings on the surface 0.29 eV (31%) too low and the 3 recombinations 0.28 eV (22%) too high. In rev-vdW-DF2, 29 differences between them of over 0.2 eV (0.87 on average) were 58% off, and 86% had the right sign. So rev-vdW-DF2 missed our pass mark (0.2 eV and 25%, with differences under 50% off and 85% right in sign). RPBE met it. Trends between faces are barely tested. No measured case had a halogen, a precursor or a large ligand, or was on Mo or a silicide.", "A random 162 steps were searched again on PET-MAD alone, about three times as hard and from another seed. In rev-vdW-DF2 its top was over 0.1 eV lower (about 14% of a typical barrier) in 24, and that much higher in 11. Only 10 of the lower ones were converged saddles that lead to the products, and those were at most 0.5 eV lower.", "As a test of the program alone, VASP made r²SCAN+rVV10 single points on the same structures for 1099 steps of smaller fragments without spin. Its barriers differed from our DFT code's by a mean 0.004 eV (0.6% of their mean size), and by at most 0.03."], "outcome": "The top is a saddle that was converged on DFT's forces, with a negative curvature along its mode. DFT relaxations from its two sides gave the structures before and after it. Those could stop at 0.05 eV/Å, so either may be a shelf and no true minimum.", "top_above_the_reactants_eV": {"rev-vdW-DF2": 0.67, "r²SCAN+rVV10": 0.77, "optB88-vdW": 0.71, "RPBE": 0.64, "range": "0.13 eV, 19% of their mean size (0.10 eV without RPBE)"}, "reaction_energy_eV": {"rev-vdW-DF2": 0.34, "r²SCAN+rVV10": 0.51, "optB88-vdW": 0.39, "RPBE": 0.16, "range": "0.35 eV, 100% of their mean size (0.17 eV without RPBE)", "signs": "agree"}, "rates": {"about": "By transition-state theory, at kT/h over the highest in free energy of the top and the two sides, with no tunnelling, diffusion or count of equivalent paths. Where two fragments meet, a constant is per site, and is to be multiplied by both coverages. The adsorbate's atoms vibrate harmonically on a rigid slab, with imaginary modes and those under 50 cm⁻¹ raised to that, which understates the entropy of what is loosely bound.", "°C": [200, 300, 400], "forward": {"rev-vdW-DF2_zero_point_change_to_the_top_eV": -0.1, "rev-vdW-DF2_prefactor_over_the_top_at_300_°C_per_s": "1.2e+12", "log10_rate_constant_per_s": {"rev-vdW-DF2": [6.0, 7.1, 7.8], "r²SCAN+rVV10": [4.9, 6.2, 7.1], "optB88-vdW": [5.6, 6.7, 7.5], "RPBE": [6.3, 7.3, 8.0], "range": [1.4, 1.1, 0.9], "range_without_RPBE": [1.1, 0.9, 0.7]}}, "backward": {"rev-vdW-DF2_zero_point_change_to_the_top_eV": -0.01, "rev-vdW-DF2_prefactor_over_the_top_at_300_°C_per_s": "3.4e+11", "log10_rate_constant_per_s": {"rev-vdW-DF2": [8.1, 8.7, 9.0], "r²SCAN+rVV10": [8.9, 9.3, 9.6], "optB88-vdW": [8.2, 8.8, 9.1], "RPBE": [6.5, 7.3, 7.9], "range": [2.4, 2.0, 1.7], "range_without_RPBE": [0.8, 0.6, 0.6]}}}, "in_rev-vdW-DF2": {"apart": {"NH3*": "N to 1 Rh", "F*": "F to 3 Rh", "HF*": "no bond to the slab", "NH2*": "N to 2 Rh"}, "along_the_path": {"before": {"eV_against_the_top_on_the_structures_mesh": -0.98, "parting_N1–H2_Å": 1.05, "forming_H2–F5_Å": 1.68, "bonded": "N to 1 Rh; F to 1 Rh"}, "top": {"eV_against_the_top_on_the_structures_mesh": 0.0, "parting_N1–H2_Å": 1.6, "forming_H2–F5_Å": 1.01, "bonded": "N to 1 Rh"}, "after": {"eV_against_the_top_on_the_structures_mesh": -0.45, "parting_N1–H2_Å": 2.85, "forming_H2–F5_Å": 0.95, "bonded": "N to 2 Rh"}}, "at_the_top": {"bonds_to_the_slab_Å": {"N1–Rh(s)": [2.07]}, "own_bonds_Å": {"N1–H3": 1.02, "N1–H4": 1.03, "H2–F5": 1.01}, "bader_charge_e": -0.4, "bader_charges_e": {"N1": -1.07, "H2": 0.66, "H3": 0.37, "H4": 0.37, "F5": -0.73}, "work_function_eV": {"clean": 5.43, "with_it": 5.19}, "d_band_centre_of_the_bonded_atoms_when_clean_eV": -1.77, "largest_move_of_a_slab_atom_Å": 0.08, "wavenumbers_cm-1": "270i 72 123 138 200 403 447 554 660 1023 1061 1462 2339 3306 3423", "structure_Å": "N1 0.00 0.00 1.89; H2 -0.18 1.54 2.29; H3 0.68 -0.53 2.44; H4 -0.95 -0.26 2.19; F5 -0.45 2.51 2.39; Rh(s) 0.64 0.68 0.04"}}, "notes_on_the_results": {"doubts": ["The minimum just before the top, with the reactants side by side, lies 0.28 eV below them apart, so the barrier from there is that much higher."]}, "run_times": ["a search for a fragment's poses with the learned potential PET-MAD (68 atoms): 59 s on 16 vCPUs (AMD EPYC).", "a search for a step's saddles with the learned potential PET-MAD (69 atoms): 1,548 s on 16 vCPUs (AMD EPYC).", "rev-vdW-DF2 search for a saddle and its ends in our DFT code, with the learned potential PET-MAD choosing the steps (69 atoms): 754 s on 16 vCPUs (AMD EPYC).", "rev-vdW-DF2 relaxation of a slab in our DFT code (64 atoms): 27 s on 16 vCPUs (AMD EPYC).", "rev-vdW-DF2 single point on a slab in our DFT code, with a search for lower electronic states, 3 runs (64 to 69 atoms): 21 to 331 s each on 16 vCPUs (AMD EPYC).", "r²SCAN+rVV10 single point on a slab in our DFT code, with a search for lower electronic states, 2 runs (64 to 69 atoms): 103 to 184 s each on 16 vCPUs (AMD EPYC).", "optB88-vdW single point on a slab in our DFT code, with a search for lower electronic states, 2 runs (64 to 69 atoms): 43 to 67 s each on 16 vCPUs (AMD EPYC).", "RPBE single point on a slab in our DFT code, with a search for lower electronic states, 2 runs (64 to 69 atoms): 26 to 55 s each on 16 vCPUs (AMD EPYC).", "searches for saddles and their ends with a learned potential, and not DFT (69 atoms): 8 s on one shared H100.", "rev-vdW-DF2 force constants of an adsorbate by finite differences in our DFT code (69 atoms): 447 s on 16 vCPUs (AMD EPYC)."]}